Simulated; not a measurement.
{"material": "amorphous Co₅₈B₂₄Si₁₈", "nominal_atomic_percent": {"B": 24.0, "Co": 58.0, "Si": 18.0}, "how_its_cells_were_made": "The learned potential PET-OMat-S 1.0 cooled 4 melts of about 100 atoms (starting temperature 2400 to 2700 K) at 66 to 76 K/ps, with its pressure corrected to DFT's, to 45% of their starting temperature, and then to 300 K in a few ps. VASP, in r²SCAN at one k-point, with collinear spin from a ferromagnetic start, then relaxed each glass's atoms and volume at 0 K. So fast a quench leaves more disorder than a real glass has, and the composition may really crystallise or unmix.", "cell": "Number 2 of 4. One cell's values scatter about the glass's.", "atoms_in_the_cell": {"B": 24, "Co": 58, "Si": 18}, "structure": {"method": "A learned potential's quench, relaxed in r²SCAN by VASP.", "cubic_cell_side_angstrom": 9.857, "positions_angstrom": {"B": [[3.1, 6.36, 4.51], [0.89, 8.51, 7.08], [1.89, 6.24, 9.62], [7.53, 4.09, 2.13], [3.24, 2.66, 6.66], [9.74, 6.0, 6.83], [8.07, 3.76, 6.05], [3.13, 3.64, 4.18], [4.09, 1.32, 7.7], [2.11, 9.57, 4.08], [0.78, 8.21, 1.72], [9.72, 3.82, 4.56], [8.42, 1.15, 9.19], [8.69, 0.65, 3.1], [2.86, 7.55, 9.16], [9.21, 9.17, 6.55], [4.9, 0.67, 4.37], [4.61, 8.95, 5.66], [6.94, 2.38, 5.81], [4.41, 9.44, 7.4], [5.74, 8.08, 2.84], [8.82, 3.98, 8.92], [5.76, 9.36, 0.41], [5.9, 9.63, 8.4]], "Co": [[4.89, 6.85, 5.13], [0.16, 5.51, 8.88], [7.13, 3.78, 4.23], [6.87, 6.42, 3.53], [5.18, 0.34, 2.2], [8.97, 2.05, 5.28], [4.42, 6.53, 2.74], [1.65, 6.69, 7.48], [0.07, 0.13, 8.23], [8.04, 2.78, 0.48], [9.03, 4.96, 2.99], [8.41, 9.62, 4.85], [3.92, 8.78, 3.7], [4.89, 2.67, 4.93], [5.31, 5.6, 7.74], [4.04, 0.26, 9.53], [3.21, 1.61, 3.41], [2.12, 4.35, 0.33], [4.63, 3.78, 9.81], [1.28, 5.4, 5.01], [1.62, 2.19, 1.39], [0.9, 0.23, 5.66], [7.72, 0.29, 7.35], [0.17, 7.61, 5.45], [8.86, 2.57, 2.78], [7.72, 8.82, 2.49], [1.39, 3.8, 3.06], [2.54, 9.02, 7.93], [5.07, 3.11, 7.4], [2.88, 2.39, 8.85], [2.28, 9.59, 1.9], [7.57, 9.2, 9.59], [6.02, 2.81, 2.11], [3.33, 0.71, 5.78], [1.88, 7.43, 3.32], [8.86, 7.65, 7.81], [1.7, 2.8, 5.27], [0.26, 9.17, 3.36], [3.78, 3.89, 2.31], [7.93, 5.24, 7.62], [6.27, 7.32, 1.07], [8.64, 5.53, 5.23], [0.49, 6.24, 1.35], [0.94, 8.13, 9.6], [0.07, 3.93, 6.86], [6.13, 1.6, 9.25], [6.22, 8.88, 4.53], [9.6, 0.44, 1.07], [6.08, 8.24, 6.94], [2.56, 8.13, 5.57], [3.48, 4.71, 5.91], [0.31, 2.47, 9.13], [3.94, 6.11, 0.3], [5.71, 0.91, 6.42], [7.99, 5.32, 0.54], [4.82, 7.93, 8.95], [7.93, 2.61, 7.72], [6.85, 1.33, 3.97]], "Si": [[7.73, 7.54, 5.61], [8.65, 7.53, 0.71], [5.01, 4.77, 3.99], [3.18, 4.66, 8.2], [0.0, 3.98, 1.06], [7.26, 0.96, 1.5], [2.47, 5.66, 2.14], [3.82, 7.05, 7.1], [6.62, 4.02, 9.02], [5.8, 5.08, 1.41], [1.26, 1.87, 7.22], [1.76, 0.55, 9.65], [3.92, 1.95, 1.14], [6.89, 6.85, 8.81], [4.06, 8.27, 1.3], [0.88, 1.47, 3.54], [9.22, 7.11, 3.31], [6.45, 5.29, 5.85]]}}, "density": {"method": "The volume that VASP's r²SCAN gave after the learned potential's quench.", "known_error": "Against 31 measured amorphous metals it was 3% high on average, and its root-mean-square error in a change was 9%.", "g_per_cm3": 7.25}}